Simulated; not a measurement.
{"formula": "AuS2Cl2", "space_group": "P-1", "property": "orbital make-up of the electronic states", "method": {"name": "r²SCAN+rVV10, with Löwdin's projections of the states", "program": "our DFT code", "known_error": "In our tests on 61 crystals, our DFT code and VASP agreed within 0.05 eV on a centre and 1 point on a share nine times in ten, but another choice of orbitals often changes a share by 10 to 60% of itself, and typically moves a centre by 0.1 eV, or by 0.3 for an early metal's d and 0.7 for a metal's p."}, "notes": ["Our DFT code projects the states on free atoms' orbitals, made orthogonal by Löwdin's method, and our own script averages over energy, so counts and shares are approximate.", "A shell's centre is the mean energy of the middle 80% of its filled states, over all its element's atoms, and its marks are the means around their 10% and 90% points. Its count includes its share of the bonds, so a formally empty shell has one too.", "Energies are from the valence-band top, and states are counted down to −12 eV, or −17 for S 3p and Cl 3p. A shell may have gaps between its marks, so its centre is a mean and needn't be a level. Weight in a distant band can pull a mark far out, and the centre too.", "The shares of the highest filled and the lowest empty state are means over any states that are degenerate with them. Those within 0.3 eV can differ, since a flatter band nearby can outweigh that state.", "The rest of the states lies in shells that aren't named, such as most elements' outer s, or in no orbital, as between the atoms. Most metals' empty p shells aren't projected on, so their neighbours' counts and shares take in part of that weight.", "These states are calculated without spin–orbit coupling, which would split Au 5d."], "caution": "The crystal's structure or ground state is in some doubt; see the notes after the results.", "values": {"filled_shells": {"Au 5d": {"electrons_per_atom": 9.2, "centre_eV": -4.07, "lower_mark_eV": -6.2, "upper_mark_eV": -1.7}, "S 3p": {"electrons_per_atom": 4.1, "centre_eV": null, "lower_mark_eV": null, "upper_mark_eV": -0.5}, "Cl 3p": {"electrons_per_atom": 5.4, "centre_eV": -2.85, "lower_mark_eV": -5.8, "upper_mark_eV": -1.2}}, "shares_within_0.3_eV_of_the_valence_band_top_percent": {"S 3p": 63, "Cl 3p": 21, "Au 5d": 11, "the rest": 5}, "shares_within_0.3_eV_of_the_conduction_band_bottom_percent": {"Cl 3p": 34, "S 3p": 33, "Au 5d": 28, "the rest": 5}, "shares_of_the_highest_filled_state_percent": {"S 3p": 67, "Cl 3p": 20, "Au 5d": 7, "the rest": 7}, "shares_of_the_lowest_empty_state_percent": {"S 3p": 36, "Cl 3p": 30, "Au 5d": 29, "the rest": 5}}, "structure": {"cell": {"a": 6.133, "b": 6.311, "c": 7.86, "alpha": 95.19, "beta": 114.05, "gamma": 109.93}, "sites": [["Au", "2i", 0.1977, 0.3407, 0.0201], ["S", "2i", 0.0746, 0.0977, 0.4159], ["S", "2i", 0.2199, 0.0326, 0.8463], ["Cl", "2i", 0.1829, 0.6597, 0.2243], ["Cl", "2i", 0.4316, 0.6478, 0.7286]], "relaxed_in": "r²SCAN+rVV10", "starting_structure": "a calculated one from the Alexandria database"}, "ground_state": {"method": "r²SCAN+rVV10", "program": "our DFT code", "energy_above_hull_meV_per_atom": 0, "magnetic_order": "none"}, "notes_on_the_results": {"notes": ["Part of S 3p lies far down, among the s bands, which pull its lower mark down to −8.9 eV, and can pull its centre too, which comes out at −3.57 eV, so neither is given as a value.", "The remaining notes are on the crystal's structure and ground state.", "In our tests on compounds of Rh, Ir, Pd, Pt or Au with oxygen or a halogen, so narrow a gap in r²SCAN+rVV10 was typically 45 to 65% narrower than HSE06's, which may itself be too wide."]}, "run_times": {"this_property": ["Our DFT code, r²SCAN+rVV10 single point with density of states (10 atoms, 150 k-points, 800-point k-mesh for the density of states): 43 s on 16 vCPUs (Intel Xeon)."]}}